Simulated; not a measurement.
{"formula": "Y2OS2", "space_group": "P2_1/c", "property": "point defect", "of": {"defect": "O on S's site", "site": ["S", "4e", 0.1801, 0.6335, 0.5758]}, "method": {"name": "r²SCAN supercell at one k-point, searched from several starting structures in PBEsol, relaxed in VASP, given its energies by single points in our DFT code, corrected for its size, and set against HSE06's band edges", "program": "VASP 6.6.1 for the supercells' structures, with our DFT code for their energies, our DFT code for the band edges and the permittivity, and pydefect 0.10.1 for the correction", "known_error": "This sort of defect wasn't checked systematically, but donors' levels deeper than 0.1 eV were 0.4 eV from measured ones on average, and anion vacancies' 0.6 eV, and localised holes were up to 0.8 eV too deep; formation energies were 0.5 eV off for Schottky and Frenkel pairs, nearly all in halides, and a like calculation of neutral oxygen vacancies was 0.8 eV off. All those tests but the oxygen vacancies' had VASP's energies for the supercells, and not our DFT code's. The cells weren't relaxed again in our DFT code, which would usually change the energies only slightly. A capture's relaxation and emission peak are more sensitive to that."}, "notes": ["O₂ is taken as no richer than at 1000 K and 1 bar, and all else is at 0 K.", "An electron that might trap itself beside it wasn't sought. Only the nearest neighbours are listed, so longer bonds may be left out. HSE06 often makes so wide a gap too narrow, by a few tenths of an eV or, in the widest, by over 2 eV, so levels may lie further from one edge or both than is given, and one just inside the true gap may be missed. The edges' error also passes into the formation energies of charged states, and of those with a shallow or localised carrier.", "The remaining notes are on the crystal's structure and ground state.", "The gap in r²SCAN is typically 20 to 30% too narrow, by our tests."], "caution": "Some of these results are doubtful; see the notes after them.", "structure": {"cell": {"a": 8.282, "b": 6.89, "c": 6.866, "beta": 99.48}, "sites": [["Y", "4e", 0.0757, 0.1444, 0.3217], ["Y", "4e", 0.3612, 0.5541, 0.2497], ["O", "4e", 0.1166, 0.0872, 0.6494], ["S", "4e", 0.1801, 0.6335, 0.5758], ["S", "4e", 0.4241, 0.2234, 0.4694]], "relaxed_in": "r²SCAN", "starting_structure": "a measured one from the Crystallography Open Database"}, "values": {"host_band_gap_eV": 3.58, "stable_charges": [1, 0], "transition_levels": [{"charges": "+1/0", "above_valence_band_eV": 0.31, "below_conduction_band_eV": 3.27, "kind": "hole localised at the defect"}], "formation_energy_with_fermi_level_at_valence_band_top_eV": {"+1": 1.05, "0": 1.37}, "formation_energy_with_fermi_level_in_mid_gap_eV": 1.37, "growth_for_these_energies": {"favours_the_defect": "most", "chemical_potentials_from_elements_at_0_K_eV": {"O": -2.77, "S": 0.0}, "in_equilibrium_with": ["the phases into which the crystal would decompose, in its place", "solid Y₂S₃ (structure by analogy)", "solid Y₂O₂S from the Materials Project"]}, "unpaired_electrons": {"+1": 1, "0": 0}, "capture_of_a_carrier": {"charge_before": 1, "captures": "electron", "zero_phonon_line_eV": 3.27, "relaxation_energy_eV": 0.69, "mean_phonon_energy_meV": 31, "huang_rhys_factor": 22.4, "classical_barrier_to_nonradiative_capture_eV": 2.4, "emission_peak_if_radiative_eV": 2.58, "emission_width_at_300_K_eV": 0.47}}, "ground_state": {"method": "r²SCAN", "program": "our DFT code", "energy_above_hull_meV_per_atom": 11, "magnetic_order": "none"}, "notes_on_the_results": {"notes": ["Charges from +2 to −2 were calculated, in a supercell of 60 atoms whose images lie 9.7 Å apart. There, at one mean-value k-point, away from Γ, VASP relaxed 17 defect structures with PBEsol, and then, with r²SCAN, the best at each charge that the defect held. A relaxation stops, often at its first step in the second functional, once it is predicted to gain under 4 meV more in the first or 8 meV in the second, and that gain is counted. One that runs out of steps may have up to 50 meV left. The size correction (after Kumagai and Oba) uses a static permittivity of 15.8 to 17.3 by axis. Of two sites it is on the one that is lowest at a charge of 0, by 0.08 eV in PBEsol. Its other charges were started only there, and on another site its levels may differ.", "Aligned by the mean electrostatic potential, HSE06's valence-band top lies 0.43 eV below r²SCAN's, and its conduction-band bottom 0.19 eV above r²SCAN's, whose gap is 2.97 eV with the supercell's settings. Unless it is said below, a deep level stays put while those edges move, so its depth changes by that edge's shift.", "The formation energies and levels are from single points in our DFT code with r²SCAN, at the same k-point, on the structures that VASP relaxed: the perfect cell's and the defect's at charges of +2 and 0, and also as the trapped hole distorts it. The elements' energies are our DFT code's too, as the chemical potentials are. The structures, the spins, the orbitals that decide which states count and the relaxation that follows a capture are VASP's. So are r²SCAN's own gap and band edges above.", "At the level (+1/0) the hole is localised on a pair of S that were 3.41 Å apart. Its energy is taken from the orbital that it empties, in the distorted cell with that orbital filled, since r²SCAN would spread it out, and moves with the valence-band top from r²SCAN to HSE06.", "At a charge of 0, it has 3 Y at 2.22 to 2.26 Å and 3 O at 2.86 to 3.36 Å, where S had 5 Y at 2.78 to 3.17 Å and 4 O at 3.22 to 3.35 Å (of which 2 Y are now 3.76 to 3.83 Å away and 1 O is now 3.94 Å away), and lies 0.8 Å off the site. At a charge of +1 the defect has the localised hole. It is shared by two S, which close from 3.41 to 3.07 Å and hold 33% and 31% of its orbital.", "These energies put the crystal 11 meV per atom above its competing phases of other formulas, which is within the functional's error, so it is taken as level with them, which narrows the chemical potentials' range or fixes them.", "At a charge of +1 the defect can capture an electron from the conduction-band bottom, which frees 3.27 eV. The atoms then move, by 3.3 amu^½ Å in mass-weighted distance, and give 0.69 eV to phonons, so the emission peaks at 2.58 eV. Of that relaxation, 0.17 eV is the correction for the cell's size, mostly for the ions' polarisation beyond it. The motion and its forces are only those within the cell. By the forces that set off that motion, the phonons' mean energy is 31 meV, and so the Huang–Rhys factor is 22. That makes the band 0.34 eV wide at half its height in the cold, and 0.47 eV at 300 K. The two states' parabolas cross 2.4 eV up, which is the classical barrier to capture without light. Any error in HSE06's gap passes into these energies. Stiff modes rule the phonons' mean energy, so the Huang–Rhys factor is a lower bound. In our tests in GaN, this method's emission peaks were 0.15 to 0.9 eV too low.", "With the Fermi level at the valence-band top, the formation energy is 3.93 eV at a charge of +2. By these runs that charge is never stable, and in a larger cell the defect may not keep it."]}, "run_times": {"this_property": ["Our DFT code, r²SCAN single point (20 atoms, 24 k-points): 11 s on 4 vCPUs (AMD EPYC).", "Our DFT code, HSE06 single point with band energies (20 atoms, 24 k-points, bands at 1 k-point): 1.8 min on 16 vCPUs (AMD EPYC).", "Our DFT code, r²SCAN single point with band energies (20 atoms, 54 k-points, bands at 4 k-points): 18 s on 4 vCPUs (AMD EPYC).", "Our DFT code, r²SCAN DFPT Γ-point phonons, permittivity and Born charges with their ground state (20 atoms, 24 k-points, further k-points of its own for the field's response): 55 s on 16 vCPUs (AMD EPYC).", "pydefect, finite-size charge corrections, 22 runs: 2 to 7 s each on 4 vCPUs, summing to 77 s.", "Our DFT code, r²SCAN single point, 4 runs (60 atoms, 1 k-point): from 20 s to 27 s (charged cell) on 4 vCPUs (Intel Xeon), summing to 93 s.", "Our DFT code, r²SCAN single point with band energies (20 atoms, 54 k-points, bands at 13 k-points): 24 s on 4 vCPUs (Intel Xeon).", "Its runs, timed or not, include those on the perfect crystal, and any on an element, but not those behind its hull of competing phases."]}}